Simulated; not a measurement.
{"formula": "Na2US3", "space_group": "C2/m", "property": "Bader charges", "method": {"name": "r²SCAN, with Bader's analysis of the density", "program": "our DFT code", "known_error": "In our tests on over 100 crystals, our DFT code's and VASP's mean charges of an element differed by 0.01 e in the median, and by about 0.3 e at most, in perchlorates, where our DFT code's match a calculation with all the electrons."}, "notes": ["A Bader charge is not an oxidation state: in a salt it's usually smaller, and in an alloy it also counts how the atoms share the space.", "Our own script averages the atoms' charges, and gives any maximum of the density on a bond between two like atoms of a non-metal or metalloid to those atoms.", "Electrons between the atoms, as in an electride, count as an atom's unless the density has a maximum there.", "The values leave out spin–orbit coupling.", "The remaining notes are on the crystal's structure and ground state.", "A partly filled 5f shell has several states in r²SCAN, and a calculation can end in one that is up to 0.1 eV per atom above the lowest, with another gap and another ranking of the magnetic orders.", "The ground state's moments on uranium are the spins alone, without the orbital moments that spin–orbit coupling brings. The real moments on uranium, and their order, may be quite different, or they may vanish.", "r²SCAN puts the filled 5f levels of uranium too high and the empty ones too low, which can close a gap, and then makes its magnetic order unreliable.", "The ground state's two gaps alone don't show whether spin–orbit coupling has inverted the bands.", "r²SCAN can give a metal moments that are too large, or that the real one lacks, and can choose the wrong order."], "caution": "The crystal's structure or ground state is in some doubt; see the notes after the results.", "structure": {"cell": {"a": 6.991, "b": 12.101, "c": 6.979, "beta": 109.66}, "sites": [["Na", "2a", 0, 0, 0], ["Na", "2d", 0, 0.5, 0.5], ["Na", "4g", 0, 0.3401, 0], ["U", "4h", 0, 0.1673, 0.5], ["S", "4i", 0.2219, 0, 0.7308], ["S", "8j", 0.2449, 0.1779, 0.2708]], "relaxed_in": "r²SCAN", "starting_structure": "a calculated one from the Materials Project"}, "values": {"mean_charges_e": {"Na": 0.87, "U": 2.1, "S": -1.28}, "mean_basin_volumes_Å3": {"Na": 9.4, "U": 19.6, "S": 33.5}}, "ground_state": {"method": "r²SCAN", "program": "our DFT code", "energy_above_hull_meV_per_atom": 0, "magnetic_order": "ferromagnetic", "kind_of_order_is_decided_in_this_method": false}, "notes_on_the_results": {"notes": ["The remaining notes are on the crystal's structure and ground state.", "The magnetic order is undecided, since the lowest states are too close to rank with confidence.", "The ground state's bands, in r²SCAN, touch or overlap only slightly, and that functional can close a real gap."]}, "run_times": {"this_property": ["Our DFT code, r²SCAN single point with Bader charges (12 atoms, 288 k-points, spin-polarised): 51 s on 16 vCPUs (AMD EPYC)."]}}